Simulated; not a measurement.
{"formula": "K2U2PuSe6", "space_group": "C2/m", "property": "effective masses", "method": {"name": "r²SCAN+rVV10 without spin–orbit coupling or phonons, as the bare bands' conductivity masses, averaged over each edge's carriers at 300 K", "program": "The DFT code and BoltzTraP2 26.3.1", "known_error": "Our tests don't cover masses that fail their checks, or that are from a gap under 0.1 eV."}, "notes": ["Carrier masses, by BoltzTraP2 on the DFT code's bands in r²SCAN+rVV10 without spin–orbit coupling, whose gap is 0.10 eV. They are averaged over the carriers in all of a band edge's valleys at 300 K, with one relaxation time. The figures in these notes are only a guide, and aren't given as values.", "Values are capped at 50 mₑ. A heavier mass is only rough, and the interpolation's noise can make it far too light.", "In reality an actinide's 5f bands are much changed by spin–orbit coupling and by correlation, which are left out, so the figures for any edge that is made of them are only a rough guide.", "The remaining notes are on the crystal's structure and ground state.", "A partly filled 5f shell has several states in r²SCAN, and a calculation can end in one that is up to 0.1 eV per atom above the lowest, with another gap and another ranking of the magnetic orders.", "The ground state's moments on uranium and plutonium are the spins alone, without the orbital moments that spin–orbit coupling brings. The real moments on uranium and plutonium, and their order, may be quite different, or they may vanish.", "r²SCAN puts the filled 5f levels of uranium and plutonium too high and the empty ones too low, so the real gap may be much wider than r²SCAN's.", "The ground state's band edges weren't searched for again with spin–orbit coupling, so its gap with that may be too wide. The ground state's two gaps alone don't show whether spin–orbit coupling has inverted the bands.", "r²SCAN+rVV10 can choose the wrong magnetic order, or give one to a crystal that really has none."], "caution": "Some of these results are doubtful; see the notes after them.", "structure": {"cell": {"a": 7.371, "b": 12.686, "c": 7.997, "beta": 107.7}, "sites": [["K", "4g", 0, 0.1658, 0], ["U", "4h", 0, 0.334, 0.5], ["Pu", "2c", 0, 0, 0.5], ["Se", "4i", 0.2693, 0, 0.2946], ["Se", "8j", 0.2339, 0.1699, 0.7058]], "relaxed_in": "r²SCAN+rVV10", "starting_structure": "a calculated one from the Alexandria database"}, "values": {"electron_mass_mₑ": null, "hole_mass_mₑ": null}, "ground_state": {"method": "r²SCAN+rVV10", "program": "dft", "energy_above_hull_meV_per_atom": 16, "magnetic_order": "antiferromagnetic"}, "notes_on_the_results": {"notes": ["Electrons: 1.38 mₑ along b, 4.94 along a and over 4600 normal to the ab plane, with a harmonic mean of 3.23. Their density-of-states mass, with all bands and valleys, is 6.10 mₑ. At the edge's own wavevector, the next band of its spin lies 0.21 eV higher. Among the states within 0.1 eV of the edge, that vertical distance falls to about 0.10 eV.", "Holes: 1.89 mₑ along b, 6.56 along a and 9700 normal to the ab plane, with a harmonic mean of 4.40. Their density-of-states mass, with all bands and valleys, is 6.46 mₑ. At the edge's own wavevector, the next band of its spin lies 0.35 eV lower. Among the states within 0.1 eV of the edge, that vertical distance falls to about 0.16 eV.", "The magnetic cell is twice as large as the crystal's primitive cell. That folds the bands, so the next band can be the same one, brought from another wavevector.", "With a gap under 0.1 eV the masses are unsure, since a slight error in the levels could close it, or change a light mass greatly."]}, "run_times": {"this_property": ["r²SCAN+rVV10 single point with band energies, 6 runs (22 atoms, 54 k-points, spin-polarised): from 20 min (bands at 231 k-points) to 47 min (bands at 320 k-points) on 16 vCPUs, summing to 3.0 h.", "BoltzTraP2, band interpolation and Boltzmann transport (22 atoms, 16 bands, 488 irreducible k-points): 7 s on 4 vCPUs (AMD EPYC).", "Together these used 48 vCPU-hours."]}}